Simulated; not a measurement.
{"formula": "TiNiSb", "space_group": "F-43m", "property": "relaxed structure and ground state", "method": {"name": "HSEsol", "program": "dft", "in_general": "The crystal is relaxed with density functional theory in a plane-wave PAW code, using HSEsol, a hybrid of PBEsol with a quarter of exact exchange at short range, with spin. DFT starts from a learned potential's guess (PET-MAD or PET-OMat) where that lies near the starting structure, and from the starting structure too where the guess goes far. A few collinear magnetic orders are tried wherever a moment survives, and the relaxation keeps the starting symmetry unless such an order lowers it. All this is at 0 K, for perfectly ordered crystals, without zero-point energy, spin–orbit coupling, a Hubbard U or long-range dispersion forces. Here r²SCAN relaxes each crystal first and searches its magnetic orders. HSEsol then relaxes it again on a coarser k-mesh, and its energy is corrected to the usual mesh by the change that r²SCAN shows between the two. In HSE06, where we tested it, that leaves an error of about 2 meV per atom in an insulator, and up to 20 in a metal. Where both functionals give a crystal no moments and a gap of over 0.15 eV, and r²SCAN shows that the coarser mesh displaces its structure, that is corrected in the same way.", "caveats": ["Elemental Ni's magnetic order and energy are in doubt, since its d orbitals have several states. In our tests in HSE06, a ferromagnet of lower symmetry lay 0.05 eV per atom below the cubic one that was compared.", "In a magnetic alloy or element, HSEsol has several states of the d orbitals, and one of lower symmetry may lie below this one. In our tests in HSE06 one did in four of eight such metals, by 0.04 to 0.21 eV per atom.", "HSEsol keeps HSE06's screening length, which HSE06's authors chose partly by its agreement with 13 solids' measured band gaps."]}, "notes": ["In a magnetic alloy or element, HSEsol has several states of the d orbitals, and one of lower symmetry may lie below this one. In our tests in HSE06 one did in four of eight such metals, by 0.04 to 0.21 eV per atom.", "HSEsol began from r²SCAN's result, and ran on a coarser k-mesh. Its energy is corrected to the usual mesh by the change that r²SCAN shows between the two, which in a metal leaves it uncertain by 5 to 20 meV per atom.", "Elemental Ni's magnetic order and energy are in doubt, since its d orbitals have several states. In our tests in HSE06, a ferromagnet of lower symmetry lay 0.05 eV per atom below the cubic one that was compared."], "caution": "Some of these results are doubtful; see the notes after them.", "structure": {"cell": {"a": 5.862}, "sites": [["Ti", "4a", 0, 0, 0], ["Ni", "4c", 0.25, 0.25, 0.25], ["Sb", "4b", 0.5, 0.5, 0.5]], "relaxed_in": "HSEsol", "starting_structure": "a measured one from the Crystallography Open Database", "before_relaxation": {"space_group": "F-43m", "cell": {"a": 5.878}, "sites": [["Ti", "4a", 0, 0, 0], ["Ni", "4c", 0.25, 0.25, 0.25], ["Sb", "4b", 0.5, 0.5, 0.5]]}}, "values": {"volume_Å3_per_atom": 16.78, "density_g_per_cm3": 7.53, "formation_energy_eV_per_atom": -0.65, "band_gap_eV": 0.0, "magnetic_order": "antiferromagnetic", "net_spin_moment_μB_per_formula_unit": 0.0, "largest_atomic_spin_moment_μB": 0.67}, "measured": ["Measured at an unlisted temperature: a = 5.878 Å (Acta Physica Polonica, A 44, 147, 1973; COD 1539550). The relaxed volume is 0.8% smaller."], "notes_on_the_results": {"notes": ["Relaxed TiNiSb: space group F-43m, 3 atoms in the primitive cell, 16.78 Å³ per atom, 7.53 g/cm³", "Neighbours: Ti has 4 Ni at 2.54 Å and 6 Sb at 2.93 Å. Ni has 4 Ti at 2.54 Å and 4 Sb at 2.54 Å. Sb has 4 Ni at 2.54 Å and 6 Ti at 2.93 Å.", "Formation energy: −0.650 eV per atom, from ω-Ti (space group P6/mmm, ferrimagnetic in the lowest state that our search found in HSEsol, unlike the real metal; HSEsol puts this form 27 meV per atom lower than hcp Ti), ferromagnetic fcc Ni (space group Fm-3m) and rhombohedral Sb (space group R-3m).", "Magnetism: antiferromagnetic, with no net moment. Spins are opposed in half of the Ti–Ti pairs at 4.14 Å and in all at 5.86 Å. The spins form alternating (111) layers, 3.4 Å apart. The moments within atomic spheres, whose radii are about 0.4 of each atom's shortest bond and so grow with it, are Ti ±0.67, Ni ±0.04 μB. This order is the lowest that a search in r²SCAN found from six collinear starts. In r²SCAN itself, the best order with opposed spins lies 9.1 meV per Ti below parallel spins.", "This order shifts atoms by up to 0.01 Å, which is averaged out in the structure above.", "r²SCAN had relaxed the crystal to 17.26 Å³ per atom.", "Band gap (HSEsol): none, so it is a metal. The run keeps the crystal's symmetry, so it would miss a gap that needs orbitals or charges to order."]}, "run_times": {"this_calculation": ["r²SCAN single point, 14 runs: from 3 s (3 atoms, 9×9×9 k-mesh, light settings) to 1.8 min (6 atoms, 864 k-points, spin-polarised) on 4 vCPUs, summing to 6.3 min.", "r²SCAN single point (6 atoms, 2,048 k-points, spin-polarised): 30 s on 16 vCPUs (AMD EPYC).", "r²SCAN relaxation, 2 runs (3 atoms): 9 s (9×9×9 k-mesh, 4 steps) and 40 s (16×16×16 k-mesh, 3 steps) on 4 vCPUs.", "r²SCAN relaxation (6 atoms, 2,048 k-points, spin-polarised, 5 steps): 84 s on 16 vCPUs (AMD EPYC).", "HSEsol single point, 3 runs: from 22 s (3 atoms, 8×8×8 k-mesh) to 13 min (6 atoms, 256 k-points, spin-polarised) on 16 vCPUs, summing to 15 min.", "HSEsol relaxation, 2 runs (5 steps): 75 s (3 atoms, 8×8×8 k-mesh) and 37 min (6 atoms, 256 k-points, spin-polarised) on 16 vCPUs.", "Together these used 15 vCPU-hours."]}}